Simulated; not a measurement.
{"fragment": "HF", "formula": "HF", "covered_by": "F*, 16 in the cell, or 10.1 a nm²", "face": "MnP-type RhSi(011)", "about": "Part of a network of reactions for the thermal atomic layer deposition of RhSi on itself. The slab was cut from the crystal at rev-vdW-DF2's lattice (a = 5.570, b = 3.107, c = 6.393 Å), and is 7.0 Å thick, with its lowest 50% of atoms held and Si outermost. In rev-vdW-DF2 it had the lowest surface energy of 38 endings of 9 low-index faces that aren't polar, each in its smallest cell, at chemical potentials midway between those of the film's equilibria with its two neighbouring solids. In rev-vdW-DF2's tests of this slab with Cl, CO and an adatom, a finer k-mesh than the energies' moved an energy of adsorption by up to 0.02 eV (1.2%), and more held layers by 0.05 eV (3.8%), where the percentages are of those energies' mean size. The film is taken to be this form of the crystal, though it may grow in another, or be amorphous.", "method": "Plane-wave PAW DFT in our DFT code. rev-vdW-DF2 made the structures and vibrations, from starts that learned potentials proposed, and r²SCAN+rVV10, optB88-vdW and RPBE are single points on those structures. optB88-vdW is close kin to rev-vdW-DF2, so their agreement shows little. RPBE has no dispersion, so it binds large fragments too weakly, to the slab and to each other. A star marks what is adsorbed. Energies are electronic, with no zero-point energy unless they say so. PET-MAD ran with D3 dispersion. The slab is Rh48Si48, with its lowest 48 atoms held, in a cell of 1.58 nm² by 22.5 Å, with a dipole correction. Its k-mesh is 2×2 shifted for structures and 2×2 shifted for energies, which are extrapolated from a Gaussian smearing of 0.2 eV. Each energy had a search for lower electronic states. rev-vdW-DF2's also tested for a magnet, and the other methods have spin only where it found one. In a bond or a structure the slab's atoms are marked (s) and the layer's (l), and z is from the slab's highest atom under the layer alone. Atoms count as bonded within 1.22 times the sum of their covalent radii plus 0.1 Å, and hollows of different stacking aren't told apart. Wavenumbers are with the slab held still, so by the reduced mass the stretch of a bond to one of its atoms is too low, by up to about half where that atom is much the lighter. The layer is held still too, so the stretch of a heavy atom's bond to one of its light atoms can be several times too low. The layer's copies are spectators, and whatever the equation names is added to them. Every structure has that same count, which stay whole on the slab but are arranged anew, and its energy is taken against the layer alone, as its own search arranged it, which needn't be the lowest way. What is added can squeeze the spectators into the rest of a small cell, which can cost more than on a wide face at this coverage. Only a metal atom that is added, bare or in a complex, may bond to spectators, and not if one of its ligands is their like. Any other bond to one counts as another species, and so as another step. Whether such a layer would form, or last at a process's temperature, isn't tested here.", "the_layer_alone_in_rev-vdW-DF2": {"copies_by_their_bonds": {"F to 1 Si": 13, "F to 1 Rh and 1 Si": 3}, "it_rebuilds_the_face": "It moves atoms of the slab by up to about 1.8 Å."}, "known_errors": ["Against 9 binding energies of H, O and small molecules on Ru, Rh and Ir, derived from measurements, the mean absolute error was 0.33 eV (29% of the mean size) in rev-vdW-DF2, 0.49 (43%) in r²SCAN+rVV10, 0.33 (29%) in optB88-vdW and 0.29 (25%) in RPBE. In rev-vdW-DF2, all of them were too strong. RPBE's error is mostly that of NH₃ and two alkanes, which it binds too weakly or not at all. In rev-vdW-DF2, 7 differences between them of over 0.2 eV (0.61 on average) were 25% off, and 100% had the right sign. So rev-vdW-DF2 missed our pass mark (0.2 eV and 25%, with differences under 50% off and 85% right in sign). Trends between faces are barely tested. No measured case had a halogen, a precursor or a large ligand, or was on Mo or a compound.", "That check is of clean faces. Among spectators only two values were checked, water's binding among O on Ru and CO's barrier to burning among O on Rh (with 0.44 of a layer, against the measured 0.5), and the mean absolute error was 0.18 eV (20% of the mean size) in rev-vdW-DF2, 0.33 (37%) in r²SCAN+rVV10, 0.18 (21%) in optB88-vdW and 0.27 (30%) in RPBE. These are too few for a pass.", "A lower arrangement may exist. A fragment that is no step's reactant has seldom had such a start.", "Of 161 random states and tops on covered faces, a search twice as long from another seed found one lower by over 0.1 eV for 29 (18%), by 1.12 eV at most, and only a higher one for 25. It found one for 1 of the 2 that had none.", "In 14 random cases with no spin in the narrower cells, VASP's r²SCAN+rVV10 gave the saddles' heights over their two ends within 0.008 eV of this program's on average (1.0% of their mean size), and 0.04 eV at worst."], "search": "The learned potential PET-MAD relaxed 120 starts, and then 64 changes to the lowest. Some were set aside, as it bonded to a spectator (29 starts); one of the slab's atoms left its site (5 starts); it broke up (4 starts); a spectator rose out of contact with the slab (3 starts). Another learned potential relaxed the lowest again. DFT relaxed 5 of the proposed structures.", "reaction": "HF(g) → HF*", "its_energy_eV": {"covered": {"rev-vdW-DF2": -0.4, "r²SCAN+rVV10": -0.51, "optB88-vdW": -0.42, "RPBE": 0.02, "range": "0.53 eV, 157% of their mean size (0.11 eV without RPBE)", "signs": "too near zero to tell"}, "clean": {"rev-vdW-DF2": -0.31, "r²SCAN+rVV10": -0.35, "optB88-vdW": -0.33, "RPBE": -0.12}}, "rise_from_the_clean_face_eV": {"rev-vdW-DF2": -0.1, "r²SCAN+rVV10": -0.16, "optB88-vdW": -0.09, "RPBE": 0.13, "range": "0.29 eV, 242% of their mean size (0.07 eV without RPBE)", "signs": "differ, but only by RPBE's"}, "in_rev-vdW-DF2": {"bonded": "no bond to the slab", "bonded_on_the_clean_face": "no bond to the slab", "bonds_to_the_slab_Å": "none, and the nearest contact is 2.52 Å", "own_bonds_Å": {"F1–H2": 0.96}, "bader_charge_e": 0.0, "bader_charges_e": {"F1": -0.73, "H2": 0.73}, "work_function_eV": {"the_layer_alone": 6.82, "with_it": 6.77}, "wavenumbers_cm-1": "69 131 251 613 740 3337", "to_the_nearest_spectators_Å": ["H2–F(l) 1.55", "F1–F(l) 2.92", "F1–F(l) 2.97"], "structure_Å": "F1 0.00 0.00 0.71; H2 0.42 -0.86 0.80; F(l) 1.00 -2.28 0.60; F(l) -1.20 2.66 0.86; F(l) -2.96 0.12 0.54"}, "notes_on_the_results": {"doubts": ["HF*, with the layer, moves an atom of the slab by about 1.74 Å, so it doesn't simply lie on the face as that was cut."]}, "run_times": ["a search for a fragment's layers with the learned potential PET-MAD (128 atoms): 7,575 s on 16 vCPUs (AMD EPYC).", "anneals by molecular dynamics, and relaxations with a learned potential, and not DFT (112 atoms): 118 s on one shared H100.", "relaxations with a learned potential, and not DFT, 2 runs (112 to 114 atoms): 2 to 3 s each on one shared H100.", "rev-vdW-DF2 relaxation of a slab in our DFT code, 10 runs (112 to 114 atoms): 101 to 676 s each on 16 vCPUs (AMD EPYC, Intel Xeon).", "rev-vdW-DF2 single point on a slab in our DFT code, with a search for lower electronic states, 5 runs (112 to 114 atoms): 31 to 873 s each on 16 vCPUs (AMD EPYC, Intel Xeon).", "a search for a fragment's poses with the learned potential PET-MAD (98 atoms): 181 s on 16 vCPUs (AMD EPYC).", "a search for a fragment's poses among spectators with the learned potential PET-MAD (114 atoms): 1,313 s on 16 vCPUs (Intel Xeon).", "r²SCAN+rVV10 single point on a slab in our DFT code, with a search for lower electronic states, 3 runs (112 to 114 atoms): 241 to 572 s each on 16 vCPUs (AMD EPYC, Intel Xeon).", "optB88-vdW single point on a slab in our DFT code, with a search for lower electronic states, 3 runs (112 to 114 atoms): 38 to 50 s each on 16 vCPUs (AMD EPYC).", "RPBE single point on a slab in our DFT code, with a search for lower electronic states, 3 runs (112 to 114 atoms): 30 to 40 s each on 16 vCPUs (AMD EPYC, Intel Xeon).", "rev-vdW-DF2 force constants of an adsorbate by finite differences in our DFT code (114 atoms): 261 s on 16 vCPUs (AMD EPYC)."]}